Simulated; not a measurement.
{"formula": "Sr2MgMoO6", "space_group": "I4/m", "property": "point defect", "of": {"defect": "Sr on Mg's site"}, "method": {"name": "HSE06 supercell at one k-point, with the atoms held where r²SCAN left them after a search in PBEsol, and corrected for its size", "program": "VASP 6.6.1, with our DFT code for the band gap and the permittivities, and pydefect 0.10.1 for the correction", "known_error": "This sort of defect wasn't checked systematically, but donors' levels deeper than 0.1 eV were 0.3 eV from measured ones on average, and anion vacancies' 0.5 eV; it binds localised holes less deeply than our study in r²SCAN, by up to 2 eV in the widest gaps."}, "notes": ["Charges from +4 to −2 were calculated, in a supercell of 60 atoms whose images lie 9.6 Å apart. There, at one mean-value k-point, away from Γ, VASP relaxed 22 defect structures with PBEsol, and then, with r²SCAN, the best at each charge that the defect held. A relaxation stops, often at its first step in the second functional, once it is predicted to gain under 4 meV more in the first or 8 meV in the second, and that gain is counted. One that runs out of steps may have up to 50 meV left. The size correction (after Kumagai and Oba) uses a static permittivity of 21 to 25 by axis.", "VASP then ran HSE06 on six of the defect's structures and on the perfect cell, with the atoms held. Those are the states that were stable in r²SCAN or might become so, and the hybrid hasn't tested any other charge. The valence-band top is the perfect cell's highest level, moved by r²SCAN's step from its k-point to the true top, and the gap of 3.5 eV is HSE06's by our DFT code.", "An electron that might trap itself beside it wasn't sought. This Sr has no valence electron left to give once the defect's charge is 0, so at +4 the further holes are on the host's atoms. Only the nearest neighbours are listed, so longer bonds may be left out.", "The remaining notes are on the crystal's structure and ground state.", "A measured crystal that otherwise matches it is reported with a distortion to a lower symmetry, which the calculated one lacks.", "The gap in r²SCAN is typically 20 to 30% too narrow, by our tests."], "caution": "Some of these results are doubtful; see the notes after them.", "values": {"host_band_gap_eV": 3.54, "stable_charges": [4, 0], "transition_levels": [{"charges": "+4/0", "above_valence_band_eV": 0.98, "below_conduction_band_eV": 2.56}]}, "structure": {"cell": {"a": 5.559, "c": 7.959}, "sites": [["Sr", "4d", 0, 0.5, 0.25], ["Mg", "2a", 0, 0, 0], ["Mo", "2b", 0, 0, 0.5], ["O", "4e", 0, 0, 0.259], ["O", "8h", 0.2239, 0.2946, 0]], "relaxed_in": "r²SCAN", "starting_structure": "a measured one from the Crystallography Open Database"}, "ground_state": {"method": "r²SCAN", "program": "our DFT code", "energy_above_hull_meV_per_atom": 0, "magnetic_order": "none"}, "notes_on_the_results": {"notes": ["As the Fermi level rises through the gap, the defect's charge goes from +4 to 0. (+4/0) lies 0.98 eV above the valence-band top and 2.56 eV below the conduction-band bottom. It takes more than one electron at once (negative U), and there the charge +3 lies 0.86 eV higher, +2 lies 0.67 eV higher and +1 lies 0.13 eV higher. No negative state was found to be stable in the gap.", "Counting from the valence-band top, the study from r²SCAN's energies, in the same gap, has (+4/+1) at 0.86 eV; (+1/0) at 0.99 eV. That study's energy at a charge of +1 isn't plain r²SCAN's, whose self-interaction tends to spread a carrier. The trapped hole's energy is taken from its orbital, as calculated in the same structure without that carrier.", "At a charge of 0, it has 6 O at 2.27 Å, where Mg had 6 O at 2.06 Å. At a charge of +4, it has 7 O at 2.27 to 2.66 Å, where Mg had 6 O at 2.06 Å, and lies 0.7 Å off the site, and 3 O atoms have moved 1.3 to 1.4 Å off their sites, and two O have formed a bond of 1.48 Å.", "At a charge of +4, HSE06 leaves a force of 1.4 eV/Å, net of any in the perfect cell, on an atom, so that state might gain up to some tenths of an eV by relaxing. With self-interaction taken out, the study in r²SCAN traps a hole 0.99 eV from the valence-band top, at a charge of +1. Methods can differ by half an eV or more on such a carrier, even on one structure.", "In the study in r²SCAN, but for the move of the valence-band top to HSE06's, the last hole at a charge of +4 is bound hardly more deeply, if at all, than one that traps itself in the perfect crystal, which gains 0.55 eV with its self-interaction avoided. So it may belong or pass to the host, and that charge may not be stable. In such a compound of Mo, HSE06's gap may be too wide as well as too narrow, and the levels' depths err with it.", "The remaining notes are on the crystal's structure and ground state.", "The crystal's relaxation began in space group P-1 with 10 atoms in the primitive cell, and ended within 0.03 Å of the higher symmetry of space group I4/m."]}, "run_times": {"this_property": ["Our DFT code, r²SCAN single point (10 atoms, 4×4×4 k-mesh): 7 s on 4 vCPUs (AMD EPYC).", "Our DFT code, r²SCAN single point (10 atoms, 7×7×7 k-mesh): 10 s on 16 vCPUs (AMD EPYC).", "Our DFT code, HSE06 single point with band energies (10 atoms, 4×4×4 k-mesh, bands at 1 k-point): 35 s on 16 vCPUs (AMD EPYC).", "Our DFT code, r²SCAN single point with band energies (10 atoms, 210 k-points, bands at 4 k-points): 16 s on 4 vCPUs (AMD EPYC).", "Our DFT code, r²SCAN DFPT Γ-point phonons, permittivity and Born charges with their ground state (10 atoms, 5×5×5 k-mesh, further k-points of its own for the field's response): 34 s on 16 vCPUs (AMD EPYC).", "pydefect, finite-size charge corrections, 30 runs: 2 to 3 s each on 4 vCPUs (AMD EPYC), summing to 79 s.", "Its runs, timed or not, include those on the perfect crystal, and the semilocal search for the defect's structures."]}}